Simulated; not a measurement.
{"formula": "Li8PbO6", "space_group": "R-3", "property": "point defect", "of": {"defect": "O vacancy"}, "method": {"name": "r²SCAN supercell at one k-point, searched from several starting structures in PBEsol, corrected for its size, and set against HSE06's band edges", "program": "VASP 6.6.1, with our DFT code for the band edges and the permittivity, and pydefect 0.10.1 for the correction", "known_error": "Seven anion vacancies' levels were 0.6 eV from measured ones on average; formation energies were 0.5 eV off for Schottky and Frenkel pairs, nearly all in halides, and a like calculation of neutral oxygen vacancies was 0.8 eV off."}, "notes": ["Charges from +2 to 0 were calculated, in a supercell of 90 atoms whose images lie 9.9 Å apart. There, at one mean-value k-point, away from Γ, VASP relaxed six defect structures with PBEsol, and then, with r²SCAN, the best at each charge that the defect held. A relaxation stops, often at its first step in the second functional, once it is predicted to gain under 4 meV more in the first or 8 meV in the second, and that gain is counted. One that runs out of steps may have up to 50 meV left. The size correction (after Kumagai and Oba) uses a static permittivity of 11.9 to 12.2 by axis.", "The remaining notes are on the crystal's structure and ground state.", "The gap in r²SCAN is typically 20 to 30% too narrow, by our tests."], "caution": "Some of these results are doubtful; see the notes after them.", "structure": {"cell": {"a": 5.521, "c": 15.626}, "sites": [["Li", "6c", 0, 0, 0.3491], ["Li", "18f", 0.0199, 0.3712, 0.8787], ["Pb", "3a", 0, 0, 0], ["O", "18f", 0.0083, 0.3559, 0.7507]], "relaxed_in": "r²SCAN", "starting_structure": "a measured one from the Crystallography Open Database"}, "values": {"host_band_gap_eV": 4.08, "stable_charges": [2, 1, 0], "further_charges_may_be_stable": true, "transition_levels": [{"charges": "+2/+1", "above_valence_band_eV": 2.01, "below_conduction_band_eV": 2.07}, {"charges": "+1/0", "above_valence_band_eV": 2.21, "below_conduction_band_eV": 1.87}], "formation_energy_with_fermi_level_at_valence_band_top_eV": {"+2": -1.88, "+1": 0.14, "0": 2.35}, "formation_energy_with_fermi_level_in_mid_gap_eV": 2.18, "growth_for_these_energies": {"favours_the_defect": "most", "chemical_potentials_from_elements_at_0_K_eV": {"O": -1.4}, "in_equilibrium_with": ["solid Li₂O from the Materials Project", "solid PbO from the Materials Project"]}, "opposite_growth": {"chemical_potentials_from_elements_at_0_K_eV": {"O": -1.1}, "in_equilibrium_with": ["O₂ gas at 1000 K and 1 bar"], "adds_to_formation_energy_eV": 0.3}, "unpaired_electrons": {"+2": 0, "+1": 1, "0": 0}, "capture_of_a_carrier": {"charge_before": 2, "captures": "electron", "zero_phonon_line_eV": 2.07, "relaxation_energy_eV": 1.29, "mean_phonon_energy_meV": 52, "huang_rhys_factor": 24.8, "classical_barrier_to_nonradiative_capture_eV": 0.12, "emission_peak_if_radiative_eV": 0.79, "emission_width_at_300_K_eV": 0.7}}, "ground_state": {"method": "r²SCAN", "program": "our DFT code", "energy_above_hull_meV_per_atom": 0, "magnetic_order": "none"}, "notes_on_the_results": {"notes": ["Aligned by the mean electrostatic potential, HSE06's valence-band top lies 0.76 eV below r²SCAN's, and its conduction-band bottom 0.23 eV above r²SCAN's, whose gap is 3.10 eV with the supercell's settings. These values leave out spin–orbit coupling, which widens the ground state's gap by 0.02 eV. Unless it is said below, a deep level stays put while those edges move, so its depth changes by that edge's shift.", "At a charge of +2, its 5 nearest Li (at first 1.87 to 2.12 Å away) move by 0.2 to 0.4 Å outwards, and its nearest Pb (at first 2.19 Å away) moves about 0.15 Å outwards. At a charge of +1, with one unpaired electron and 86% of the atoms' spin on one Pb and four O, its 5 nearest Li (at first 1.87 to 2.12 Å away) move by 0.2 to 0.4 Å outwards, and its nearest Pb (at first 2.19 Å away) moves about 0.1 Å inwards. At a charge of 0, its 5 nearest Li (at first 1.87 to 2.12 Å away) move by 0.1 to 0.4 Å outwards, and its nearest Pb (at first 2.19 Å away) moves about 0.35 Å inwards.", "At a charge of +2 the defect can capture an electron from the conduction-band bottom, which frees 2.07 eV. The atoms then move, by 4.2 amu^½ Å in mass-weighted distance, and give 1.29 eV to phonons, so the emission peaks at 0.79 eV. Of that relaxation, 0.44 eV is the correction for the cell's size, mostly for the ions' polarisation beyond it. The motion and its forces are only those within the cell. By the forces that set off that motion, the phonons' mean energy is 52 meV, and so the Huang–Rhys factor is 25. That makes the band 0.61 eV wide at half its height in the cold, and 0.70 eV at 300 K. The two states' parabolas cross 0.12 eV up, which is the classical barrier to capture without light. Any error in HSE06's gap passes into these energies. Stiff modes rule the phonons' mean energy, so the Huang–Rhys factor is a lower bound. The electron is taken from its band's edge, though by this method it first traps itself in this crystal, by 0.67 eV, which would lower the zero-phonon line by as much. In our tests in GaN, this method's emission peaks were 0.15 to 0.9 eV too low.", "No run was made at a negative charge, since the search stops where PBEsol shows no level of the defect's own for more electrons, so such a state isn't ruled out.", "O₂ is taken as no richer than at 1000 K and 1 bar, and all else is at 0 K. With the Fermi level less than 0.94 eV above the valence-band top its energy is below zero, so it would form until it had pushed the Fermi level back.", "The charge +1 is stable by only 0.10 eV, which is within this method's error, so it may not be stable at all. In such a compound of Pb, HSE06's gap may be too wide as well as too narrow, and the levels' depths err with it. The edges' error also passes into the formation energies of charged states, and of those with a shallow or localised carrier."]}, "run_times": {"this_property": ["Our DFT code, r²SCAN single point (15 atoms, 4×4×4 k-mesh): 6 s on 4 vCPUs (AMD EPYC).", "Our DFT code, HSE06 single point with band energies (15 atoms, 50 k-points, bands at 2 k-points): 29 s on 16 vCPUs (AMD EPYC).", "Our DFT code, r²SCAN single point with band energies (15 atoms, 196 k-points, bands at 4 k-points): 7 s on 4 vCPUs (AMD EPYC).", "Our DFT code, r²SCAN DFPT Γ-point phonons, permittivity and Born charges with their ground state (15 atoms, 4×4×4 k-mesh, further k-points of its own for the field's response): 15 s on 16 vCPUs (AMD EPYC).", "pydefect, finite-size charge corrections, 8 runs: 2 to 3 s each on 4 vCPUs (AMD EPYC), summing to 19 s.", "Its runs, timed or not, include those on the perfect crystal, and any on an element, but not those behind its hull of competing phases."]}}